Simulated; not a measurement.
{"formula": "SrCO3", "space_group": "P2_1/m", "property": "band gap", "method": {"name": "HSE06, without phonons or spin–orbit coupling, but for the values that name the coupling", "program": "dft"}, "notes": ["HSE06's band edges were sought on its k-mesh, at points where the ground state's bands lie at or near their edges, and where its own levels pointed to a narrower gap. So a place that symmetry doesn't fix is usually taken from those bands, and is only rough.", "Coordinates of k are in the reciprocal axes of the conventional cell."], "structure": {"cell": {"a": 4.299, "b": 5.08, "c": 6.417, "beta": 108.21}, "sites": [["Sr", "2e", 0.1082, 0.25, 0.2723], ["C", "2e", 0.5013, 0.25, 0.746], ["O", "2e", 0.8028, 0.25, 0.8682], ["O", "4f", 0.3553, 0.0307, 0.6785]], "relaxed_in": "r²SCAN", "starting_structure": "a calculated one from the Alexandria database"}, "values": {"band_gap_eV": 6.52, "gap_type": "indirect", "valence_top_at": "zone-boundary point k = (0.5, 0, 0)", "conduction_bottom_at": "near k = (0.33, 0, −0.38)", "least_direct_gap_eV": 6.68, "least_direct_gap_at": "near k = (0.32, 0, −0.45)", "band_gap_with_spin_orbit_eV": 6.52}, "ground_state": {"method": "r²SCAN", "program": "dft", "energy_above_hull_meV_per_atom": 18, "band_gap_eV": 5.24, "magnetic_order": "none"}, "notes_on_the_results": {"notes": ["Spin–orbit coupling doesn't change the gap in r²SCAN on this structure, and so is taken not to change HSE06's.", "The remaining notes are on the crystal's structure and ground state.", "The crystal lies 18 meV per atom above another structure of this formula, a measured one (COD 9008198) in space group Pnma."], "on_the_method": {"known_error": "In our tests on 19 crystals other than halides to which it gave over 6 eV, HSE06 missed the measured gap, mostly an edge of absorption, by 0.65 eV on average, and was usually too narrow."}}, "run_times": {"this_property": ["HSE06 single point with band energies (10 atoms, 40 k-points, bands at 4 k-points): 8 s on 16 vCPUs (AMD EPYC).", "r²SCAN+SOC single point with band energies (10 atoms, 72 k-points, with a search for the band edges over many further k-points): 9 s on 16 vCPUs (AMD EPYC).", "Together these used 4.5 vCPU-minutes.", "Of these, the runs added for a study of the band edges with spin–orbit coupling (methods run: r²SCAN+SOC) used 2.4 vCPU-minutes.", "A calculation may also rest on runs that weren't added for it."]}}